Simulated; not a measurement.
{"formula": "K3NaAg2H6", "space_group": "P-3m1", "property": "spin–orbit splittings at the band edges", "method": {"name": "r²SCAN with spin–orbit coupling", "program": "dft", "known_error": "In our tests on 11 semiconductors with no atom heavier than tellurium, r²SCAN's split-off energies were typically 5% under the measured ones (in Carrier and Wei, arXiv:cond-mat/0403409), while its gaps are usually too narrow, and its spin splittings have had only one test against measurement (Sakano et al., arXiv:1205.3005)."}, "notes": ["The bands, and so the gap, were made self-consistent with spin–orbit coupling, with no atom moved.", "The crystal has an inversion, which with time reversal keeps every level twofold, so no band's spins are split.", "Coordinates of k are in the reciprocal axes of the conventional cell.", "The remaining notes are on the crystal's structure and ground state.", "The gap in r²SCAN is typically 20 to 30% too narrow, by our tests."], "values": {"r²SCAN_gap_without_the_coupling_eV": 2.1, "r²SCAN_gap_with_the_coupling_eV": 2.1, "valence_top_at": "near k = (0.33, 0, 0.17)", "conduction_bottom_at": "Γ", "valence_spin_splitting_meV": 0, "valence_spin_splitting_coefficient_α_eV_Å": 0, "conduction_spin_splitting_meV": 0, "conduction_spin_splitting_coefficient_α_eV_Å": 0}, "structure": {"cell": {"a": 6.131, "c": 7.074}, "sites": [["K", "1a", 0, 0, 0], ["K", "2d", "1/3", "2/3", 0.2861], ["Na", "1b", 0, 0, 0.5], ["Ag", "2d", "1/3", "2/3", 0.7347], ["H", "6i", 0.1676, 0.8324, 0.7234]], "relaxed_in": "r²SCAN", "starting_structure": "a calculated one from the Alexandria database"}, "ground_state": {"method": "r²SCAN", "program": "dft", "energy_above_hull_meV_per_atom": 47, "magnetic_order": "none"}, "notes_on_the_results": {"notes": ["Without the coupling, neither edge is a threefold level that lies clear of the other bands, so no split-off energy is given."]}, "run_times": {"this_property": ["r²SCAN+SOC single point with band energies (12 atoms, 4×4×4 k-mesh, with a search for the band edges over many further k-points): 3 s on 16 vCPUs (AMD EPYC)."]}}